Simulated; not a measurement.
{"formula": "K4SiO4", "space_group": "P2_1/c", "property": "infrared spectrum", "method": {"name": "r²SCAN, from the harmonic vibrations at Γ and the Born charges", "program": "dft", "known_error": "In our tests of r²SCAN on 200 measured infrared and Raman lines of 41 crystals, half of the frequencies were within 1.6% and nine in ten within 7%, soft ones worst, but no intensity was compared with a measurement."}, "notes": ["By symmetry, the optical modes are 27Ag + 27Bg, seen in Raman spectra alone; and 26Au + 25Bu, seen in infrared spectra alone.", "Only a few kinds of bond are examined in naming a mode's motion, so it may also stretch others.", "The lines are at their harmonic, transverse frequencies. Stability away from Γ wasn't calculated. Intensities are areas, averaged over directions and for a mole of the formula as it's written. A relative one has the largest as 100, and is null where symmetry forbids the line. Brackets give the direction of the field that is absorbed. Only the main shares of the kinetic energy are given.", "The remaining notes are on the crystal's structure and ground state.", "The gap in r²SCAN is typically 20 to 30% too narrow, by our tests."], "structure": {"cell": {"a": 10.34, "b": 6.404, "c": 10.288, "beta": 112.56}, "sites": [["K", "4e", 0.065, 0.0894, 0.2008], ["K", "4e", 0.1582, 0.6112, 0.0801], ["K", "4e", 0.3699, 0.6701, 0.8894], ["K", "4e", 0.4251, 0.1885, 0.7947], ["Si", "4e", 0.2406, 0.131, 0.9885], ["O", "4e", 0.0887, 0.2325, 0.9709], ["O", "4e", 0.219, 0.4995, 0.3434], ["O", "4e", 0.3028, 0.5244, 0.6281], ["O", "4e", 0.3538, 0.1755, 0.5104]], "relaxed_in": "r²SCAN", "starting_structure": "a measured one from the Crystallography Open Database"}, "values": {"infrared_active_lines": 51, "strongest_line_cm-1": 851, "its_intensity_km_per_mol": 660, "total_intensity_km_per_mol": 3608, "highest_polar_longitudinal_frequency_cm-1": 919, "lines": [{"frequency_cm-1": 40, "symmetry": "Bg", "relative_intensity": null, "raman_active": true, "kinetic_energy": "K 59%, O 33%"}, {"frequency_cm-1": 44, "symmetry": "Ag", "relative_intensity": null, "raman_active": true, "kinetic_energy": "K 66%, O 30%"}, {"frequency_cm-1": 54, "symmetry": "Au (∥ b)", "relative_intensity": 0, "raman_active": false, "kinetic_energy": "K 68%, O 30%"}, {"frequency_cm-1": 57, "symmetry": "Ag", "relative_intensity": null, "raman_active": true, "kinetic_energy": "K 65%, O 30%"}, {"frequency_cm-1": 74, "symmetry": "Bg", "relative_intensity": null, "raman_active": true, "kinetic_energy": "K 76%, O 23%"}, {"frequency_cm-1": 75, "symmetry": "Bu (⊥ b)", "relative_intensity": 2, "raman_active": false, "kinetic_energy": "K 60%, O 33%"}, {"frequency_cm-1": 83, "symmetry": "Au (∥ b)", "relative_intensity": 0, "raman_active": false, "kinetic_energy": "K 47%, O 38%, Si 15%"}, {"frequency_cm-1": 83, "symmetry": "Bu (⊥ b)", "relative_intensity": 0, "raman_active": false, "kinetic_energy": "K 77%, O 18%"}, {"frequency_cm-1": 86, "symmetry": "Ag", "relative_intensity": null, "raman_active": true, "kinetic_energy": "K 72%, O 20%"}, {"frequency_cm-1": 89, "symmetry": "Bg", "relative_intensity": null, "raman_active": true, "kinetic_energy": "K 76%, O 17%"}, {"frequency_cm-1": 89, "symmetry": "Au (∥ b)", "relative_intensity": 2, "raman_active": false, "kinetic_energy": "K 92%"}, {"frequency_cm-1": 90, "symmetry": "Ag", "relative_intensity": null, "raman_active": true, "kinetic_energy": "K 76%, O 21%"}, {"frequency_cm-1": 97, "symmetry": "Bg", "relative_intensity": null, "raman_active": true, "kinetic_energy": "K 91%"}, {"frequency_cm-1": 99, "symmetry": "Au (∥ b)", "relative_intensity": 0, "raman_active": false, "kinetic_energy": "K 79%, O 20%"}, {"frequency_cm-1": 101, "symmetry": "Ag", "relative_intensity": null, "raman_active": true, "kinetic_energy": "K 89%"}, {"frequency_cm-1": 103, "symmetry": "Bu (⊥ b)", "relative_intensity": 0, "raman_active": false, "kinetic_energy": "K 75%, O 25%"}, {"frequency_cm-1": 108, "symmetry": "Au (∥ b)", "relative_intensity": 0, "raman_active": false, "kinetic_energy": "K 88%"}, {"frequency_cm-1": 110, "symmetry": "Bg", "relative_intensity": null, "raman_active": true, "kinetic_energy": "K 80%"}, {"frequency_cm-1": 115, "symmetry": "Au (∥ b)", "relative_intensity": 3, "raman_active": false, "kinetic_energy": "K 91%"}, {"frequency_cm-1": 117, "symmetry": "Ag", "relative_intensity": null, "raman_active": true, "kinetic_energy": "K 87%"}, {"frequency_cm-1": 119, "symmetry": "Bg", "relative_intensity": null, "raman_active": true, "kinetic_energy": "K 76%, O 18%"}, {"frequency_cm-1": 124, "symmetry": "Bu (⊥ b)", "relative_intensity": 3, "raman_active": false, "kinetic_energy": "K 81%"}, {"frequency_cm-1": 125, "symmetry": "Ag", "relative_intensity": null, "raman_active": true, "kinetic_energy": "K 70%, O 20%"}, {"frequency_cm-1": 128, "symmetry": "Bu (⊥ b)", "relative_intensity": 4, "raman_active": false, "kinetic_energy": "K 76%, O 21%"}, {"frequency_cm-1": 130, "symmetry": "Bg", "relative_intensity": null, "raman_active": true, "kinetic_energy": "K 83%"}, {"frequency_cm-1": 131, "symmetry": "Bu (⊥ b)", "relative_intensity": 2, "raman_active": false, "kinetic_energy": "K 88%"}, {"frequency_cm-1": 135, "symmetry": "Au (∥ b)", "relative_intensity": 2, "raman_active": false, "kinetic_energy": "K 91%"}, {"frequency_cm-1": 136, "symmetry": "Bg", "relative_intensity": null, "raman_active": true, "kinetic_energy": "K 72%, O 26%"}, {"frequency_cm-1": 136, "symmetry": "Bu (⊥ b)", "relative_intensity": 1, "raman_active": false, "kinetic_energy": "K 91%"}, {"frequency_cm-1": 137, "symmetry": "Ag", "relative_intensity": null, "raman_active": true, "kinetic_energy": "K 81%, O 17%"}, {"frequency_cm-1": 138, "symmetry": "Au (∥ b)", "relative_intensity": 0, "raman_active": false, "kinetic_energy": "K 89%"}, {"frequency_cm-1": 141, "symmetry": "Ag", "relative_intensity": null, "raman_active": true, "kinetic_energy": "K 86%"}, {"frequency_cm-1": 145, "symmetry": "Au (∥ b)", "relative_intensity": 4, "raman_active": false, "kinetic_energy": "K 87%"}, {"frequency_cm-1": 145, "symmetry": "Bg", "relative_intensity": null, "raman_active": true, "kinetic_energy": "K 79%, O 17%"}, {"frequency_cm-1": 145, "symmetry": "Ag", "relative_intensity": null, "raman_active": true, "kinetic_energy": "K 75%, O 24%"}, {"frequency_cm-1": 146, "symmetry": "Bu (⊥ b)", "relative_intensity": 3, "raman_active": false, "kinetic_energy": "K 80%, O 19%"}, {"frequency_cm-1": 153, "symmetry": "Au (∥ b)", "relative_intensity": 0, "raman_active": false, "kinetic_energy": "K 77%, O 20%"}, {"frequency_cm-1": 153, "symmetry": "Ag", "relative_intensity": null, "raman_active": true, "kinetic_energy": "K 81%"}, {"frequency_cm-1": 159, "symmetry": "Bg", "relative_intensity": null, "raman_active": true, "kinetic_energy": "K 96%"}, {"frequency_cm-1": 164, "symmetry": "Bu (⊥ b)", "relative_intensity": 7, "raman_active": false, "kinetic_energy": "K 87%"}, {"frequency_cm-1": 166, "symmetry": "Au (∥ b)", "relative_intensity": 7, "raman_active": false, "kinetic_energy": "K 50%, O 48%"}, {"frequency_cm-1": 167, "symmetry": "Ag", "relative_intensity": null, "raman_active": true, "kinetic_energy": "K 92%"}, {"frequency_cm-1": 170, "symmetry": "Ag", "relative_intensity": null, "raman_active": true, "kinetic_energy": "K 51%, O 41%"}, {"frequency_cm-1": 172, "symmetry": "Au (∥ b)", "relative_intensity": 0, "raman_active": false, "kinetic_energy": "K 77%, O 19%"}, {"frequency_cm-1": 172, "symmetry": "Bg", "relative_intensity": null, "raman_active": true, "kinetic_energy": "K 58%, O 40%"}, {"frequency_cm-1": 174, "symmetry": "Bg", "relative_intensity": null, "raman_active": true, "kinetic_energy": "O 58%, K 29%"}, {"frequency_cm-1": 176, "symmetry": "Bu (⊥ b)", "relative_intensity": 0, "raman_active": false, "kinetic_energy": "K 98%"}, {"frequency_cm-1": 182, "symmetry": "Bu (⊥ b)", "relative_intensity": 23, "raman_active": false, "kinetic_energy": "K 56%, O 38%"}, {"frequency_cm-1": 184, "symmetry": "Bu (⊥ b)", "relative_intensity": 0, "raman_active": false, "kinetic_energy": "K 49%, O 48%"}, {"frequency_cm-1": 185, "symmetry": "Bg", "relative_intensity": null, "raman_active": true, "kinetic_energy": "K 65%, O 34%"}, {"frequency_cm-1": 189, "symmetry": "Au (∥ b)", "relative_intensity": 0, "raman_active": false, "kinetic_energy": "K 52%, O 46%"}, {"frequency_cm-1": 193, "symmetry": "Ag", "relative_intensity": null, "raman_active": true, "kinetic_energy": "O 56%, K 44%"}, {"frequency_cm-1": 194, "symmetry": "Au (∥ b)", "relative_intensity": 0, "raman_active": false, "kinetic_energy": "O 75%, K 21%", "motion": "turns SiO₄ groups"}, {"frequency_cm-1": 196, "symmetry": "Bg", "relative_intensity": null, "raman_active": true, "kinetic_energy": "K 90%"}, {"frequency_cm-1": 199, "symmetry": "Bu (⊥ b)", "relative_intensity": 24, "raman_active": false, "kinetic_energy": "O 49%, K 43%"}, {"frequency_cm-1": 201, "symmetry": "Ag", "relative_intensity": null, "raman_active": true, "kinetic_energy": "O 64%, K 31%"}, {"frequency_cm-1": 202, "symmetry": "Bu (⊥ b)", "relative_intensity": 26, "raman_active": false, "kinetic_energy": "O 53%, K 40%"}, {"frequency_cm-1": 204, "symmetry": "Ag", "relative_intensity": null, "raman_active": true, "kinetic_energy": "K 50%, O 37%"}, {"frequency_cm-1": 207, "symmetry": "Bg", "relative_intensity": null, "raman_active": true, "kinetic_energy": "O 54%, K 42%"}, {"frequency_cm-1": 209, "symmetry": "Bg", "relative_intensity": null, "raman_active": true, "kinetic_energy": "K 59%, O 35%"}, {"frequency_cm-1": 216, "symmetry": "Au (∥ b)", "relative_intensity": 11, "raman_active": false, "kinetic_energy": "K 50%, O 42%"}, {"frequency_cm-1": 217, "symmetry": "Bu (⊥ b)", "relative_intensity": 12, "raman_active": false, "kinetic_energy": "O 69%, K 24%"}, {"frequency_cm-1": 221, "symmetry": "Bg", "relative_intensity": null, "raman_active": true, "kinetic_energy": "O 68%, Si 23%", "motion": "shifts SiO₄ groups"}, {"frequency_cm-1": 227, "symmetry": "Au (∥ b)", "relative_intensity": 20, "raman_active": false, "kinetic_energy": "K 45%, O 41%"}, {"frequency_cm-1": 231, "symmetry": "Ag", "relative_intensity": null, "raman_active": true, "kinetic_energy": "O 47%, K 39%"}, {"frequency_cm-1": 234, "symmetry": "Bu (⊥ b)", "relative_intensity": 6, "raman_active": false, "kinetic_energy": "O 50%, K 44%"}, {"frequency_cm-1": 234, "symmetry": "Au (∥ b)", "relative_intensity": 5, "raman_active": false, "kinetic_energy": "O 58%, K 26%, Si 16%"}, {"frequency_cm-1": 236, "symmetry": "Bg", "relative_intensity": null, "raman_active": true, "kinetic_energy": "K 54%, O 41%"}, {"frequency_cm-1": 245, "symmetry": "Ag", "relative_intensity": null, "raman_active": true, "kinetic_energy": "O 50%, K 41%"}, {"frequency_cm-1": 346, "symmetry": "Ag", "relative_intensity": null, "raman_active": true, "kinetic_energy": "O 99%", "motion": "bends SiO₄ groups"}, {"frequency_cm-1": 350, "symmetry": "Bg", "relative_intensity": null, "raman_active": true, "kinetic_energy": "O 98%", "motion": "bends SiO₄ groups"}, {"frequency_cm-1": 350, "symmetry": "Bu (⊥ b)", "relative_intensity": 0, "raman_active": false, "kinetic_energy": "O 99%", "motion": "bends SiO₄ groups"}, {"frequency_cm-1": 366, "symmetry": "Au (∥ b)", "relative_intensity": 0, "raman_active": false, "kinetic_energy": "O 97%", "motion": "bends SiO₄ groups"}, {"frequency_cm-1": 372, "symmetry": "Ag", "relative_intensity": null, "raman_active": true, "kinetic_energy": "O 99%", "motion": "bends SiO₄ groups"}, {"frequency_cm-1": 382, "symmetry": "Bu (⊥ b)", "relative_intensity": 0, "raman_active": false, "kinetic_energy": "O 99%", "motion": "bends SiO₄ groups"}, {"frequency_cm-1": 382, "symmetry": "Bg", "relative_intensity": null, "raman_active": true, "kinetic_energy": "O 98%", "motion": "bends SiO₄ groups"}, {"frequency_cm-1": 394, "symmetry": "Au (∥ b)", "relative_intensity": 0, "raman_active": false, "kinetic_energy": "O 99%", "motion": "bends SiO₄ groups"}, {"frequency_cm-1": 477, "symmetry": "Bu (⊥ b)", "relative_intensity": 13, "raman_active": false, "kinetic_energy": "O 74%, Si 26%", "motion": "bends SiO₄ groups"}, {"frequency_cm-1": 480, "symmetry": "Ag", "relative_intensity": null, "raman_active": true, "kinetic_energy": "O 75%, Si 24%", "motion": "bends SiO₄ groups"}, {"frequency_cm-1": 481, "symmetry": "Au (∥ b)", "relative_intensity": 0, "raman_active": false, "kinetic_energy": "O 75%, Si 24%", "motion": "bends SiO₄ groups"}, {"frequency_cm-1": 486, "symmetry": "Au (∥ b)", "relative_intensity": 13, "raman_active": false, "kinetic_energy": "O 76%, Si 23%", "motion": "bends SiO₄ groups"}, {"frequency_cm-1": 488, "symmetry": "Ag", "relative_intensity": null, "raman_active": true, "kinetic_energy": "O 77%, Si 22%", "motion": "bends SiO₄ groups"}, {"frequency_cm-1": 488, "symmetry": "Bu (⊥ b)", "relative_intensity": 4, "raman_active": false, "kinetic_energy": "O 76%, Si 23%", "motion": "bends SiO₄ groups"}, {"frequency_cm-1": 490, "symmetry": "Bg", "relative_intensity": null, "raman_active": true, "kinetic_energy": "O 78%, Si 21%", "motion": "bends SiO₄ groups"}, {"frequency_cm-1": 496, "symmetry": "Bg", "relative_intensity": null, "raman_active": true, "kinetic_energy": "O 79%, Si 21%", "motion": "bends SiO₄ groups"}, {"frequency_cm-1": 499, "symmetry": "Bu (⊥ b)", "relative_intensity": 12, "raman_active": false, "kinetic_energy": "O 76%, Si 24%", "motion": "bends SiO₄ groups"}, {"frequency_cm-1": 502, "symmetry": "Bg", "relative_intensity": null, "raman_active": true, "kinetic_energy": "O 77%, Si 22%", "motion": "bends SiO₄ groups"}, {"frequency_cm-1": 510, "symmetry": "Ag", "relative_intensity": null, "raman_active": true, "kinetic_energy": "O 82%, Si 17%", "motion": "bends SiO₄ groups"}, {"frequency_cm-1": 514, "symmetry": "Au (∥ b)", "relative_intensity": 0, "raman_active": false, "kinetic_energy": "O 83%, Si 16%", "motion": "bends SiO₄ groups"}, {"frequency_cm-1": 786, "symmetry": "Bg", "relative_intensity": null, "raman_active": true, "kinetic_energy": "O 97%", "motion": "stretches Si–O symmetrically"}, {"frequency_cm-1": 787, "symmetry": "Bu (⊥ b)", "relative_intensity": 6, "raman_active": false, "kinetic_energy": "O 97%", "motion": "stretches Si–O symmetrically"}, {"frequency_cm-1": 787, "symmetry": "Au (∥ b)", "relative_intensity": 0, "raman_active": false, "kinetic_energy": "O 98%", "motion": "stretches Si–O symmetrically"}, {"frequency_cm-1": 788, "symmetry": "Ag", "relative_intensity": null, "raman_active": true, "kinetic_energy": "O 97%", "motion": "stretches Si–O symmetrically"}, {"frequency_cm-1": 826, "symmetry": "Ag", "relative_intensity": null, "raman_active": true, "kinetic_energy": "O 55%, Si 45%", "motion": "stretches Si–O antisymmetrically"}, {"frequency_cm-1": 827, "symmetry": "Au (∥ b)", "relative_intensity": 80, "raman_active": false, "kinetic_energy": "O 53%, Si 47%", "motion": "stretches Si–O antisymmetrically"}, {"frequency_cm-1": 828, "symmetry": "Bu (⊥ b)", "relative_intensity": 50, "raman_active": false, "kinetic_energy": "O 53%, Si 47%", "motion": "stretches Si–O antisymmetrically"}, {"frequency_cm-1": 848, "symmetry": "Bg", "relative_intensity": null, "raman_active": true, "kinetic_energy": "O 55%, Si 45%", "motion": "stretches Si–O antisymmetrically"}, {"frequency_cm-1": 851, "symmetry": "Bu (⊥ b)", "relative_intensity": 100, "raman_active": false, "kinetic_energy": "O 54%, Si 46%", "motion": "stretches Si–O antisymmetrically"}, {"frequency_cm-1": 854, "symmetry": "Ag", "relative_intensity": null, "raman_active": true, "kinetic_energy": "O 52%, Si 48%", "motion": "stretches Si–O antisymmetrically"}, {"frequency_cm-1": 855, "symmetry": "Bg", "relative_intensity": null, "raman_active": true, "kinetic_energy": "O 54%, Si 46%", "motion": "stretches Si–O antisymmetrically"}, {"frequency_cm-1": 861, "symmetry": "Au (∥ b)", "relative_intensity": 31, "raman_active": false, "kinetic_energy": "O 54%, Si 46%", "motion": "stretches Si–O antisymmetrically"}, {"frequency_cm-1": 874, "symmetry": "Bu (⊥ b)", "relative_intensity": 65, "raman_active": false, "kinetic_energy": "O 54%, Si 45%", "motion": "stretches Si–O antisymmetrically"}, {"frequency_cm-1": 888, "symmetry": "Au (∥ b)", "relative_intensity": 1, "raman_active": false, "kinetic_energy": "O 53%, Si 47%", "motion": "stretches Si–O antisymmetrically"}, {"frequency_cm-1": 896, "symmetry": "Ag", "relative_intensity": null, "raman_active": true, "kinetic_energy": "O 53%, Si 47%", "motion": "stretches Si–O antisymmetrically"}, {"frequency_cm-1": 898, "symmetry": "Bg", "relative_intensity": null, "raman_active": true, "kinetic_energy": "O 54%, Si 46%", "motion": "stretches Si–O antisymmetrically"}]}, "ground_state": {"method": "r²SCAN", "program": "dft", "energy_above_hull_meV_per_atom": 0, "magnetic_order": "none"}, "notes_on_the_results": {"notes": ["The Born charges, as means over directions and each element's atoms, are 1.13 for K, 2.64 for Si and −1.79 for O. A line's dipole needn't follow from the mean Born charges, since their principal values run from −2.44 to −1.44 for O."]}, "run_times": {"this_property": ["r²SCAN DFPT Γ-point phonons, permittivity and Born charges with their ground state (36 atoms, 18 k-points, further k-points of its own for the field's response): 3.4 min on 16 vCPUs (Intel Xeon)."]}}